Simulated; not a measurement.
{"formula": "HgNO3", "space_group": "P2_1", "property": "Bader charges", "method": {"name": "r²SCAN+rVV10, with Bader's analysis of the density", "program": "our DFT code", "known_error": "In our tests on over 100 crystals, our DFT code's and VASP's mean charges of an element differed by 0.01 e in the median, and by about 0.3 e at most, in perchlorates, where our DFT code's match a calculation with all the electrons."}, "notes": ["Sites are numbered by element in the order of the structure's list, and are given only where an element's atoms differ by 0.05 e or more.", "A Bader charge is not an oxidation state: in a salt it's usually smaller, and in an alloy it also counts how the atoms share the space.", "Our own script averages the atoms' charges, and gives any maximum of the density on a bond between two like atoms of a non-metal or metalloid to those atoms.", "The values leave out spin–orbit coupling.", "The remaining notes are on the crystal's structure and ground state.", "In a crystal of molecules, the gap in r²SCAN+rVV10 was typically 35 to 45% narrower than by G₀W₀ in our tests."], "values": {"mean_charges_e": {"Hg": 0.72, "N": 0.89, "O": -0.54}, "charges_of_unlike_sites_e": {"O1": -0.6, "O2": -0.58, "O3": -0.54, "O4": -0.52, "O5": -0.49, "O6": -0.49, "O7": -0.47, "O8": -0.51, "O9": -0.54, "O10": -0.52, "O11": -0.61, "O12": -0.57}, "mean_basin_volumes_Å3": {"Hg": 24.7, "N": 5.7, "O": 14.1}}, "structure": {"cell": {"a": 6.235, "b": 8.218, "c": 11.433, "beta": 93.64}, "sites": [["Hg", "2a", 0.1439, 0, 0.4077], ["Hg", "2a", 0.2314, 0.4955, 0.6911], ["Hg", "2a", 0.2984, 0.0412, 0.8246], ["Hg", "2a", 0.3258, 0.6533, 0.1399], ["N", "2a", 0.0104, 0.3713, 0.9449], ["N", "2a", 0.0498, 0.3795, 0.3254], ["N", "2a", 0.4108, 0.1255, 0.164], ["N", "2a", 0.4945, 0.1416, 0.5612], ["O", "2a", 0.0023, 0.7733, 0.1448], ["O", "2a", 0.033, 0.4677, 0.2314], ["O", "2a", 0.1161, 0.8514, 0.6231], ["O", "2a", 0.1385, 0.8647, 0.9886], ["O", "2a", 0.1649, 0.4629, 0.9563], ["O", "2a", 0.2277, 0.326, 0.3571], ["O", "2a", 0.232, 0.153, 0.1193], ["O", "2a", 0.3254, 0.6867, 0.4017], ["O", "2a", 0.3254, 0.1923, 0.6001], ["O", "2a", 0.4295, 0.7122, 0.8463], ["O", "2a", 0.4371, 0.9923, 0.2283], ["O", "2a", 0.4807, 0.0332, 0.479]], "relaxed_in": "r²SCAN+rVV10", "starting_structure": "a measured one from the Crystallography Open Database"}, "ground_state": {"method": "r²SCAN+rVV10", "program": "our DFT code", "energy_above_hull_meV_per_atom": 25, "magnetic_order": "none"}, "run_times": {"this_property": ["Our DFT code, r²SCAN+rVV10 single point with Bader charges (40 atoms, 72 k-points): 60 s on 16 vCPUs (Intel Xeon)."]}}